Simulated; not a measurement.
{"formula": "Ti3W(PO4)6", "space_group": "R3", "property": "point defect", "of": {"defect": "N on O's site", "site": ["O", "9b", 0.1809, 0.7215, 0.8319]}, "method": {"name": "r²SCAN supercell at one k-point, searched from several starting structures in PBEsol, corrected for its size, and set against HSE06's band edges", "program": "VASP 6.6.1, with our DFT code for the band edges and the permittivity, and pydefect 0.10.1 for the correction", "known_error": "Twenty-four acceptors' levels were 0.26 eV from measured ones on average, and mostly too deep; formation energies were 0.5 eV off for Schottky and Frenkel pairs, nearly all in halides, and a like calculation of neutral oxygen vacancies was 0.8 eV off."}, "notes": ["N₂ and O₂ are taken as no richer than at 1000 K and 1 bar, and all else is at 0 K.", "Each charge's spin was chosen at a k-point that splits degenerate levels, and in PBEsol unless another came close there, so a higher one may be the true one. Only the nearest neighbours are listed, so longer bonds may be left out. In such a compound of Ti and W, HSE06's gap may be too wide as well as too narrow, and the levels' depths err with it. The edges' error also passes into the formation energies of charged states, and of those with a shallow or localised carrier.", "The remaining notes are on the crystal's structure and ground state.", "The gap in r²SCAN is typically 20 to 30% too narrow, by our tests."], "caution": "Some of these results are doubtful; see the notes after them.", "values": {"host_band_gap_eV": 3.93, "stable_charges": [1, 0, -1], "transition_levels": [{"charges": "+1/0", "above_valence_band_eV": 1.72, "below_conduction_band_eV": 2.21}, {"charges": "0/-1", "above_valence_band_eV": 2.28, "below_conduction_band_eV": 1.65}], "formation_energy_with_fermi_level_at_valence_band_top_eV": {"+1": 2.2, "0": 3.92, "-1": 6.21}, "formation_energy_with_fermi_level_in_mid_gap_eV": 3.92, "growth_for_these_energies": {"favours_the_defect": "most", "chemical_potentials_from_elements_at_0_K_eV": {"N": -1.03, "O": -1.98}, "in_equilibrium_with": ["N₂ gas at 1000 K and 1 bar", "solid WO₃ from the Materials Project", "solid TiP₂O₇ (structure by analogy)", "solid Ti₂O(PO₄)₂ (structure by analogy)", "solid W₇O₁₇(PO₄)₂ from the Materials Project"]}, "unpaired_electrons": {"+1": 2, "0": 1, "-1": 0}, "capture_of_a_carrier": {"charge_before": -1, "captures": "hole", "zero_phonon_line_eV": 2.28, "relaxation_energy_eV": 1.14, "mean_phonon_energy_meV": 78, "huang_rhys_factor": 14.7, "classical_barrier_to_nonradiative_capture_eV": 0.29, "emission_peak_if_radiative_eV": 1.14, "emission_width_at_300_K_eV": 0.74}}, "structure": {"cell": {"a": 8.517, "c": 21.923}, "sites": [["Ti", "3a", 0, 0, 0], ["Ti", "3a", 0, 0, 0.2187], ["Ti", "3a", 0, 0, 0.5019], ["W", "3a", 0, 0, 0.7184], ["P", "9b", 0.0005, 0.7229, 0.1106], ["P", "9b", 0.0009, 0.2849, 0.6078], ["O", "9b", 0.0159, 0.8235, 0.0522], ["O", "9b", 0.0147, 0.8263, 0.7671], ["O", "9b", 0.0477, 0.2029, 0.5546], ["O", "9b", 0.0569, 0.2095, 0.267], ["O", "9b", 0.1528, 0.4776, 0.6178], ["O", "9b", 0.1607, 0.478, 0.3336], ["O", "9b", 0.1711, 0.7119, 0.1207], ["O", "9b", 0.1809, 0.7215, 0.8319]], "relaxed_in": "r²SCAN", "starting_structure": "a calculated one from the Materials Project"}, "ground_state": {"method": "r²SCAN", "program": "our DFT code", "energy_above_hull_meV_per_atom": 2, "magnetic_order": "none"}, "notes_on_the_results": {"notes": ["Charges from +1 to −1 were calculated, in a supercell of 102 atoms whose images lie 8.8 Å apart. There, at one mean-value k-point, away from Γ, VASP relaxed twelve defect structures with PBEsol, and then, with r²SCAN, the best at each charge that the defect held. A relaxation stops, often at its first step in the second functional, once it is predicted to gain under 4 meV more in the first or 8 meV in the second, and that gain is counted. One that runs out of steps may have up to 50 meV left. The size correction (after Kumagai and Oba) uses a static permittivity of 12.8 to 13.5 by axis. Of three sites it is on the one that is lowest at a charge of −1, by 0.03 and 0.11 eV in PBEsol. Its other charges were started only there, and on another site its levels may differ. Of the eight sites that O has, only three were calculated.", "Aligned by the mean electrostatic potential, HSE06's valence-band top lies 0.79 eV below r²SCAN's, and its conduction-band bottom 0.35 eV above r²SCAN's, whose gap is 2.79 eV with the supercell's settings. These values leave out spin–orbit coupling, which narrows the ground state's gap by 0.09 eV. Unless it is said below, a deep level stays put while those edges move, so its depth changes by that edge's shift.", "At a charge of −1, it has 1 P at 1.55 Å and 1 Ti at 1.80 Å, where O had 1 P at 1.51 Å and 1 Ti at 1.97 Å. At a charge of 0, with one unpaired electron and 67% of the atoms' spin on one N, it has 1 P at 1.60 Å and 1 Ti at 1.97 Å, where O had 1 P at 1.51 Å and 1 Ti at 1.97 Å. At a charge of +1, with two unpaired electrons and 72% of the atoms' spin on one N, it has 1 P at 1.68 Å and 1 Ti at 2.16 Å, where O had 1 P at 1.51 Å and 1 Ti at 1.97 Å.", "These energies put the crystal 2 meV per atom above its competing phases of other formulas, which is within the functional's error, so it is taken as level with them, which narrows the chemical potentials' range or fixes them.", "At a charge of −1 the defect can capture a hole from the valence-band top, which frees 2.28 eV. The atoms then move, by 2.2 amu^½ Å in mass-weighted distance, and give 1.14 eV to phonons, so the emission peaks at 1.14 eV. Of that relaxation, 0.31 eV is the correction for the cell's size, mostly for the ions' polarisation beyond it. The motion and its forces are only those within the cell. By the forces that set off that motion, the phonons' mean energy is 78 meV, and so the Huang–Rhys factor is 15. That makes the band 0.70 eV wide at half its height in the cold, and 0.74 eV at 300 K. The two states' parabolas cross 0.29 eV up, which is the classical barrier to capture without light. Any error in HSE06's gap passes into these energies. Stiff modes rule the phonons' mean energy, so the Huang–Rhys factor is a lower bound. The hole is taken from its band's edge, though by this method it first traps itself in this crystal, by 0.74 eV, which would lower the zero-phonon line by as much. In our tests in GaN, this method's emission peaks were 0.15 to 0.9 eV too low."]}, "run_times": {"this_property": ["Our DFT code, r²SCAN single point (34 atoms, 3×3×3 k-mesh): 19 s on 4 vCPUs (AMD EPYC).", "Our DFT code, HSE06 single point with band energies (34 atoms, 3×3×3 k-mesh, bands at 3 k-points): 3.2 min on 16 vCPUs (AMD EPYC).", "Our DFT code, r²SCAN single point with band energies (34 atoms, 50 k-points, bands at 4 k-points): 11 s on 16 vCPUs (AMD EPYC).", "Our DFT code, r²SCAN DFPT Γ-point phonons, permittivity and Born charges with their ground state (34 atoms, 50 k-points, further k-points of its own for the field's response): 2.6 min on 16 vCPUs (AMD EPYC).", "pydefect, finite-size charge corrections, 12 runs: 2 to 3 s each on 4 vCPUs (AMD EPYC), summing to 30 s.", "Its runs, timed or not, include those on the perfect crystal, and any on an element, but not those behind its hull of competing phases."]}}